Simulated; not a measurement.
{"formula": "Rb2GdIrO6", "space_group": "Fm-3m", "property": "band gap", "method": {"name": "HSE06, without phonons or spin–orbit coupling", "program": "dft", "known_error": "In our tests HSE06 left no gap in two magnets that are measured to have one of about 1 eV or more."}, "notes": ["The calculation keeps the crystal's symmetry, so it could miss a gap that needs orbitals or charges to order, or atoms to pair.", "Spin–orbit coupling, which is left out, can open a gap in a partly filled 4d or 5d shell.", "The remaining notes are on the crystal's structure and ground state.", "Without a U, r²SCAN can turn an insulating oxide or halide with moments into a metal.", "The magnetic orders were compared without spin–orbit coupling, which is strong on Ir, and can change which is lowest.", "r²SCAN can give a metal moments that are too large, or that the real one lacks, and can choose the wrong order."], "caution": "The crystal's structure or ground state is in some doubt; see the notes after the results.", "structure": {"cell": {"a": 8.38}, "sites": [["Rb", "8c", 0.25, 0.25, 0.25], ["Gd", "4a", 0, 0, 0], ["Ir", "4b", 0.5, 0.5, 0.5], ["O", "24e", 0.2733, 0, 0]], "relaxed_in": "r²SCAN", "starting_structure": "a guess, made by putting other elements into another crystal's structure, and relaxing or resizing it with learned potentials"}, "values": {"band_gap_eV": 0.0}, "ground_state": {"method": "r²SCAN", "program": "dft", "energy_above_hull_meV_per_atom": 5, "band_gap_eV": 0.0, "band_gap_with_spin_orbit_eV": 0.0, "magnetic_order": "antiferromagnetic", "kind_of_order_is_decided_in_this_method": false}, "notes_on_the_results": {"notes": ["The remaining notes are on the crystal's structure and ground state.", "The magnetic order is undecided, since the lowest states are too close to rank with confidence.", "The Ir ions lie on a symmetry axis and, by a rough count from the net moment, may have their d level partly filled. Uniform strains that split it led to no clearly lower state, but no run started from a Jahn–Teller distortion that alternates from ion to ion. So r²SCAN could have missed a gap that needs such a distortion, or an order of the orbitals or charges."]}, "run_times": {"this_property": ["HSE06 single point with band energies (20 atoms, 64 k-points, bands at 5 k-points, spin-polarised): 73 s on 16 vCPUs (AMD EPYC).", "HSE06 single point with band energies (20 atoms, 64 k-points, bands at 5 k-points, spin-polarised): 44 s on 32 vCPUs (AMD EPYC).", "PBEsol+U single point, 4 runs (20 atoms, 16 k-points, spin-polarised): 6 to 19 s each on 4 vCPUs, summing to 50 s.", "PBEsol+U search for the lowest filling of the orbitals (20 atoms, 16 k-points, spin-polarised, light settings): 70 s on 4 vCPUs (AMD EPYC).", "Together these used 51 vCPU-minutes."]}}